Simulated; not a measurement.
{"formula": "Ta2V4C3S3", "space_group": "C2/c", "property": "magnetic ground state among collinear orders", "method": {"name": "r²SCAN", "program": "dft", "known_error": "On metals of V to Ni other than oxides and halides in our tests, it told rightly whether a magnet has a net moment or is an antiferromagnet in 82 of 96, made strong magnets' net moments 14% too large on average, and gave moments to 13 of 22 that have no magnetic order. Its competing phases and elements may have used any of our builds. Put on one zero, their energies agreed within 0.13 meV per atom in nine of ten, but about one magnetic run in fifty ended in another state."}, "notes": ["The moments are spins alone, and a site's is that within a sphere whose radius is about 0.4 of its atom's shortest bond.", "A label such as V1 counts that element's sites, in the structure's order.", "The values with spin–orbit coupling rest on a further run, with no atom moved and the spins started along c. All the others leave it out.", "Plain r²SCAN's moments in the antiferromagnetic metals that we tested were about right where the measured ones are large, but 1 to 2 μB too high where those are about 2 μB or less. Plain r²SCAN also gives moments, small or large, to many metals that have no magnetic order."], "caution": "Some of these results are doubtful; see the notes after them.", "structure": {"cell": {"a": 9.641, "b": 5.559, "c": 11.539, "beta": 106.22}, "sites": [["Ta", "8f", 0.0535, 0.086, 0.9011], ["V", "8f", 0.1141, 0.4229, 0.0922], ["V", "8f", 0.216, 0.4127, 0.4082], ["C", "4c", 0.25, 0.25, 0], ["C", "8f", 0.0827, 0.2481, 0.5001], ["S", "4e", 0, 0.567, 0.25], ["S", "8f", 0.1741, 0.0912, 0.2497]], "relaxed_in": "r²SCAN", "starting_structure": "a calculated one from the Open Quantum Materials Database"}, "values": {"magnetic_order": "antiferromagnetic", "kind_of_order_is_decided_in_this_method": true, "net_moment_μB_per_formula_unit": 0.0, "site_moments_μB": {"V1": [1.12, -1.12], "V2": [1.1, -1.1]}, "with_spin_orbit": {"sizes_of_spin_moments_μB": {"V": 1.11}}, "without_it_on_the_same_k_points": {"sizes_of_spin_moments_μB": {"V": 1.11}}, "list_of_orders": [{"order": "the ground state's order (spins opposed in all of the V2–V2 pairs at 2.70 Å, all of the V1–V1 pairs at 2.71 Å, none of the V1–V2 pairs at 3.51 Å, none of the V2–V2 pairs at 4.73 Å, none of the V1–V1 pairs at 4.75 Å and none of the V2–V2 pairs at 4.75 Å)", "energy_meV_per_magnetic_atom": -29}, {"order": "spins opposed in all of the V2–V2 pairs at 2.70 Å, all of the V1–V1 pairs at 2.71 Å, all of the V1–V2 pairs at 3.51 Å, all of the V2–V2 pairs at 4.73 Å, all of the V1–V1 pairs at 4.75 Å and all of the V2–V2 pairs at 4.75 Å", "energy_meV_per_magnetic_atom": -22}, {"order": "spins opposed in all of the V2–V2 pairs at 2.70 Å, none of the V1–V1 pairs at 2.71 Å, none of the V1–V2 pairs at 3.51 Å, none of the V2–V2 pairs at 4.73 Å, 2/3 of the V1–V1 pairs at 4.75 Å and all of the V2–V2 pairs at 4.75 Å (0.7 μB on V)", "energy_meV_per_magnetic_atom": -15.0}, {"order": "parallel spins (0.6 μB on V)", "energy_meV_per_magnetic_atom": 0}]}, "ground_state": {"method": "r²SCAN", "program": "dft", "energy_above_hull_meV_per_atom": 128}, "notes_on_the_results": {"notes": ["By their coarse meshes of k-points, the list's energies can be several meV off.", "Spins are opposed in all of the V2–V2 pairs at 2.72 Å and in all of the V1–V2 pairs at 2.73 Å. The spins form (001) layers 2.0 to 3.5 Å apart, two up and two down. The pairs that S bridges at over 140° are V–S–V at 4.75 Å (140 to 143°) and 4.78 Å (142°), all parallel.", "This is the lowest state found from 55 collinear starts. The list's distances and energies, per V, are from rougher runs with fewer k-points, on the structure relaxed from parallel spins. With the two compared states relaxed and with the full k-points, this state lies 39 meV per V below parallel spins. The list leaves out further states, from −12.3 up."]}}